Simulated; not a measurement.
{"material": "amorphous Zr₂₉Ti₂₈Sr₂₃Si₂₀ oxide", "family": "amorphous high-κ oxides", "design": {"base": "Ti", "second": "Zr", "second_percent": 29, "third": "Sr", "third_percent": 23, "fourth": "Si", "fourth_percent": 20, "nitrogen": 0}, "nominal_atomic_percent": {"O": 63.9, "Si": 7.22, "Sr": 8.3, "Ti": 10.11, "Zr": 10.47}, "method": "One cell of this glass, which learned potentials quenched from the melt and DFT then relaxed. One cell's values scatter about the glass's. Springs kept the hot anions from pairing. So fast a quench leaves more disorder than a real glass has, and the composition may really crystallise or unmix. VASP then calculated the cells in r²SCAN+rVV10 at one k-point, without spin. A cell counts as relaxed if no force is over 0.15 eV/Å. A learned potential proposes how the ions follow a strain or a field, and directions in which it slides are pinned. That can leave one cell's modulus a fifth too high. The moduli are Voigt's averages, an upper bound. Neighbours are counted within 1.32 times the cation's usual distance to its three nearest anions, and their means are over the cations. The mean bond length averages each kind of bond's median. The formation energy is from the elements' crystals and molecules, whose runs had their own cutoff and k-meshes, with no correction. The electrons' responses are plain r²SCAN's. The spectrum is of independent electrons on a finer mesh, with the empty bands raised by HSE06's shift. Tauc's line is fitted where α is 30,000 to 200,000 per cm, and no gap is given where it ends well below the cells' lowest transitions. The index is at 633 nm, from ε∞ in a finite field, with that spectrum's dispersion.", "check_against_measurements": {"summary": "Against measurements on dense films and bulk glasses of oxides and oxynitrides, this method's mean error, and its root-mean-square error in a change, were: density 1% low and 5% (45 cases); Young's modulus 18% low and 21% (29 cases); index 1% high and 3% (34 cases); dielectric constant κ 3% low and 37% (76 cases); Tauc gap 13% low and 23% (31 cases, and 1 with no value). Over amorphous materials of all sorts, they were 1% high and 2% for 50 bond lengths, and 1% high and 13% for 53 coordination numbers. No formation energy or thermal conductivity was compared.", "properties": {"density": {"bar": "met", "least_change_taken_as_resolved": "12%"}, "Young's modulus": {"bar": "missed, with an error in a change of 21% (23% among films), against a bar of 11% and 64% for predicting no change", "least_change_taken_as_resolved": "26%"}, "refractive index": {"bar": "missed, with an error in a change of 4.1% among films, against a bar of 3.5% and 19% for predicting no change", "least_change_taken_as_resolved": "7%"}, "dielectric constant κ": {"bar": "missed, with an error in a change of 37% (45% among films), against a bar of 15% and 90% for predicting no change", "least_change_taken_as_resolved": "57%"}, "Tauc gap": {"bar": "missed, with an error in a change of 23%, against a bar of 9% and 39% for predicting no change", "least_change_taken_as_resolved": "26%"}, "mean bond length": {"bar": "missed, with an error in a change of 2.7% among films, against a bar of 2% and 22% for predicting no change", "least_change_taken_as_resolved": "4%"}, "mean coordination number": {"bar": "missed, with an error in a change of 13% (15% among films), against a bar of 10% and 69% for predicting no change", "least_change_taken_as_resolved": "17%"}}}, "atoms_in_the_cell": {"O": 62, "Si": 7, "Sr": 8, "Ti": 10, "Zr": 10}, "density_g_per_cm3": 4.155, "youngs_modulus_gpa": 81.924, "mean_coordination": 5.743, "mean_bond_length_angstrom": 2.153, "formation_energy_ev_per_atom": -3.383, "static_dielectric_constant": 15.324, "refractive_index": 1.958, "tauc_gap_ev": 4.697, "bulk_modulus_gpa": 76.549, "shear_modulus_gpa": 30.993, "electronic_dielectric_constant": 3.704, "hse06_gap_between_levels_at_gamma_ev": 4.774, "failures": [], "structure_from_the_learned_potential": {"cubic_cell_side_angstrom": 10.961, "positions_angstrom": {"O": [[6.511, 1.821, 1.54], [2.867, 8.358, 3.583], [10.202, 6.06, 6.967], [5.866, 8.256, 9.714], [9.081, 5.539, 3.005], [7.611, 2.848, 9.976], [6.82, 3.515, 5.342], [6.308, 5.705, 10.06], [4.754, 7.284, 1.889], [7.598, 6.572, 5.519], [7.451, 1.786, 7.751], [3.909, 6.658, 10.251], [4.581, 1.98, 7.196], [9.386, 3.667, 8.119], [3.629, 1.262, 2.259], [8.852, 6.843, 9.792], [10.865, 6.224, 0.833], [4.077, 4.162, 8.46], [3.748, 0.764, 4.95], [1.144, 4.961, 8.441], [5.187, 10.007, 0.799], [9.654, 0.085, 7.848], [6.159, 5.328, 3.612], [4.704, 3.044, 3.738], [8.26, 9.614, 5.709], [2.851, 0.806, 10.737], [2.171, 7.137, 6.971], [3.225, 5.738, 3.14], [9.295, 8.386, 1.261], [10.578, 8.598, 7.453], [2.079, 2.495, 3.88], [9.428, 2.709, 2.035], [6.252, 0.535, 5.607], [9.849, 8.024, 4.233], [1.36, 10.404, 8.073], [0.414, 1.219, 10.028], [8.073, 4.554, 0.775], [9.811, 3.976, 5.548], [0.565, 4.165, 2.521], [10.595, 9.494, 10.377], [4.85, 2.828, 10.552], [5.449, 0.641, 9.47], [0.347, 10.488, 5.677], [4.972, 7.335, 4.626], [2.104, 4.184, 0.018], [0.383, 2.343, 7.543], [3.509, 9.465, 9.477], [2.073, 8.906, 0.663], [4.394, 10.334, 7.08], [0.62, 6.136, 4.372], [4.431, 4.797, 5.557], [7.135, 7.912, 3.373], [6.935, 10.011, 7.927], [8.843, 0.98, 10.935], [10.288, 4.039, 10.507], [7.007, 4.308, 7.922], [8.758, 1.583, 5.741], [5.01, 6.689, 7.766], [0.736, 7.107, 9.635], [1.776, 4.33, 6.082], [8.798, 10.552, 2.992], [0.324, 10.955, 1.932]], "Si": [[6.492, 6.782, 4.363], [4.791, 0.712, 6.234], [3.947, 7.224, 3.32], [3.567, 1.855, 3.737], [10.939, 10.209, 7.212], [5.266, 6.753, 9.348], [5.548, 4.133, 4.604]], "Sr": [[4.331, 4.802, 0.832], [1.323, 2.108, 1.272], [2.597, 9.322, 5.814], [8.034, 7.913, 7.572], [0.732, 7.995, 2.632], [7.267, 6.978, 1.146], [10.496, 1.29, 4.157], [2.478, 2.346, 8.812]], "Ti": [[7.742, 0.233, 6.627], [10.183, 7.675, 10.706], [8.467, 9.109, 4.008], [0.8, 5.149, 10.334], [8.147, 3.151, 6.544], [7.959, 2.502, 0.861], [5.272, 9.983, 8.761], [9.866, 4.541, 1.744], [0.585, 7.021, 7.784], [0.121, 4.017, 7.03]], "Zr": [[4.812, 0.983, 0.581], [9.658, 10.462, 1.088], [1.64, 10.287, 10.112], [8.207, 4.745, 9.578], [1.828, 4.615, 4.046], [3.966, 8.524, 0.316], [9.753, 1.742, 9.078], [3.469, 5.423, 7.161], [5.763, 2.814, 8.734], [9.657, 6.025, 4.877]]}}, "structure_relaxed_by_dft": {"cubic_cell_side_angstrom": 10.945, "positions_angstrom": {"O": [[6.497, 1.829, 1.553], [2.854, 8.348, 3.575], [10.181, 6.051, 6.951], [5.867, 8.235, 9.715], [9.062, 5.527, 3.01], [7.598, 2.852, 9.962], [6.814, 3.483, 5.315], [6.296, 5.676, 10.045], [4.757, 7.275, 1.89], [7.587, 6.557, 5.521], [7.466, 1.787, 7.752], [3.897, 6.647, 10.229], [4.586, 1.989, 7.174], [9.374, 3.675, 8.1], [3.611, 1.255, 2.245], [8.84, 6.827, 9.758], [10.828, 6.196, 0.829], [4.062, 4.167, 8.46], [3.746, 0.755, 4.939], [1.131, 4.965, 8.427], [5.196, 9.992, 0.783], [9.638, 0.084, 7.841], [6.151, 5.319, 3.604], [4.682, 3.039, 3.729], [8.259, 9.596, 5.716], [2.854, 0.813, 10.703], [2.166, 7.138, 6.971], [3.222, 5.725, 3.135], [9.276, 8.368, 1.258], [10.561, 8.586, 7.45], [2.061, 2.481, 3.88], [9.424, 2.691, 2.019], [6.257, 0.523, 5.609], [9.827, 8.023, 4.227], [1.361, 10.395, 8.061], [0.397, 1.191, 10.026], [8.076, 4.552, 0.773], [9.803, 3.968, 5.531], [0.561, 4.156, 2.521], [10.569, 9.474, 10.358], [4.847, 2.83, 10.539], [5.443, 0.653, 9.448], [0.34, 10.477, 5.664], [4.959, 7.324, 4.628], [2.096, 4.172, 0.013], [0.37, 2.331, 7.538], [3.508, 9.447, 9.465], [2.07, 8.878, 0.661], [4.39, 10.32, 7.079], [0.63, 6.142, 4.361], [4.436, 4.787, 5.562], [7.124, 7.902, 3.373], [6.932, 10.001, 7.929], [8.808, 0.981, 10.907], [10.275, 4.008, 10.473], [7.005, 4.306, 7.894], [8.758, 1.582, 5.736], [5.012, 6.694, 7.747], [0.741, 7.098, 9.633], [1.771, 4.331, 6.078], [8.789, 10.546, 2.98], [0.332, 10.918, 1.919]], "Si": [[6.48, 6.771, 4.364], [4.788, 0.71, 6.222], [3.938, 7.213, 3.317], [3.55, 1.844, 3.727], [10.922, 10.197, 7.204], [5.264, 6.738, 9.335], [5.538, 4.12, 4.592]], "Sr": [[4.316, 4.794, 0.823], [1.323, 2.1, 1.259], [2.59, 9.315, 5.804], [8.013, 7.905, 7.567], [0.722, 8.017, 2.622], [7.268, 6.937, 1.162], [10.482, 1.299, 4.152], [2.468, 2.331, 8.785]], "Ti": [[7.747, 0.239, 6.633], [10.162, 7.667, 10.687], [8.444, 9.111, 4.008], [0.791, 5.136, 10.313], [8.148, 3.157, 6.52], [7.941, 2.504, 0.863], [5.272, 9.969, 8.758], [9.852, 4.535, 1.747], [0.582, 7.008, 7.782], [0.121, 4.009, 7.023]], "Zr": [[4.807, 0.987, 0.579], [9.636, 10.452, 1.081], [1.639, 10.267, 10.1], [8.203, 4.744, 9.553], [1.825, 4.602, 4.04], [3.971, 8.505, 0.32], [9.719, 1.75, 9.075], [3.467, 5.43, 7.155], [5.752, 2.817, 8.721], [9.651, 6.037, 4.875]]}}, "run_times": ["melt and quench on the learned potential PET-MAD-S 1.6 (with VASP's single points, to correct its pressure), 6 runs (97 to 100 atoms): 6,992 to 9,070 s each on 4 vCPUs (AMD EPYC).", "r²SCAN+rVV10 relaxation in VASP, 6 runs (97 to 100 atoms): 316 to 1,124 s each on 16 vCPUs (AMD EPYC, Intel Xeon).", "r²SCAN response to a field in VASP, 4 runs (97 to 100 atoms): 1,753 to 2,219 s each on 16 vCPUs (AMD EPYC).", "r²SCAN+rVV10 force constants in VASP, 4 runs (97 to 100 atoms): 574 to 1,383 s each on 16 vCPUs (AMD EPYC, Intel Xeon).", "r²SCAN+rVV10 elastic constants in VASP, 4 runs (97 to 100 atoms): 832 to 1,100 s each on 16 vCPUs (AMD EPYC, Intel Xeon).", "HSE06 levels in VASP, 4 runs (97 to 100 atoms): 174 to 299 s each on 16 vCPUs (AMD EPYC, Intel Xeon).", "r²SCAN optical spectrum in VASP, 4 runs (97 to 100 atoms): 745 to 1,118 s each on 16 vCPUs (AMD EPYC).", "r²SCAN+rVV10 elastic constants in VASP, with no result, 2 runs: 895 to 1,016 s each on 16 vCPUs (Intel Xeon)."]}